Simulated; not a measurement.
{"formula": "ScNbZn6", "space_group": "P4/mmm", "property": "Bader charges", "method": {"name": "r²SCAN, with Bader's analysis of the density", "program": "our DFT code", "known_error": "In our tests on over 100 crystals, our DFT code's and VASP's mean charges of an element differed by 0.01 e in the median, and by about 0.3 e at most, in perchlorates, where our DFT code's match a calculation with all the electrons."}, "notes": ["Sites are numbered by element in the order of the structure's list, and are given only where an element's atoms differ by 0.05 e or more.", "A Bader charge is not an oxidation state: in a salt it's usually smaller, and in an alloy it also counts how the atoms share the space.", "Our own script averages the atoms' charges, and gives any maximum of the density on a bond between two like atoms of a non-metal or metalloid to those atoms.", "Electrons between the atoms, as in an electride, count as an atom's unless the density has a maximum there."], "structure": {"cell": {"a": 3.962, "c": 7.936}, "sites": [["Sc", "1a", 0, 0, 0], ["Nb", "1b", 0, 0, 0.5], ["Zn", "1c", 0.5, 0.5, 0], ["Zn", "1d", 0.5, 0.5, 0.5], ["Zn", "4i", 0, 0.5, 0.2578]], "relaxed_in": "r²SCAN", "starting_structure": "a calculated one from the Alexandria database"}, "values": {"mean_charges_e": {"Sc": 1.47, "Nb": 0.78, "Zn": -0.37}, "charges_of_unlike_sites_e": {"Zn1": -0.55, "Zn2": -0.23, "Zn3": -0.37}, "mean_basin_volumes_Å3": {"Sc": 11.2, "Nb": 16.0, "Zn": 16.2}}, "ground_state": {"method": "r²SCAN", "program": "our DFT code", "energy_above_hull_meV_per_atom": 58, "magnetic_order": "none"}, "run_times": {"this_property": ["Our DFT code, r²SCAN single point with Bader charges (8 atoms, 810 k-points): 22 s on 4 vCPUs (AMD EPYC)."]}}